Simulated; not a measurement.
{"formula": "CrS2", "space_group": "R3m", "property": "band gap and magnetic moments under pressure", "method": {"name": "r²SCAN+rVV10, from cells of slightly less and more volume with the shape and atoms relaxed, at 0 K", "program": "dft", "known_error": "In our tests of r²SCAN on nine mostly stiff crystals without moments, the gap's dE/d ln V was on average 1.0 eV from the measured one and its dE/dP 7 meV per GPa, though a soft crystal's error per GPa can be many times that, and those tests say nothing of a magnet's slopes."}, "notes": ["Its molecules, chains or layers are only weakly bound to one another, so the modulus, and any slope per GPa, is rough.", "The remaining notes are on the crystal's structure and ground state.", "Without a U, the gap in r²SCAN+rVV10 of a compound with moments on an open d shell can be several times too narrow.", "r²SCAN+rVV10 can choose the wrong magnetic order, or give one to a crystal that really has none."], "caution": "Some of these results are doubtful; see the notes after them.", "values": {"gap_slope_with_pressure_meV_per_GPa": -26.9, "gap_slope_with_log_volume_eV": 0.88, "least_direct_gap_slope_with_log_volume_eV": -0.1, "log_moment_slope_with_log_volume": 1.11, "hydrostatic_bulk_modulus_GPa": 32.6}, "structure": {"cell": {"a": 3.111, "c": 18.145}, "sites": [["Cr", "3a", 0, 0, 0], ["S", "3a", 0, 0, 0.2533], ["S", "3a", 0, 0, 0.4134]], "relaxed_in": "r²SCAN+rVV10", "starting_structure": "a calculated one from the Alexandria database"}, "ground_state": {"method": "r²SCAN+rVV10", "program": "dft", "energy_above_hull_meV_per_atom": 177, "band_gap_eV": 0.68, "magnetic_order": "antiferromagnetic"}, "notes_on_the_results": {"notes": ["With 2% less and more volume (steps of 0.02 in ln V), and the shape and atoms relaxed, in the same magnetic order, the pressure changes by +0.72 and −0.58 GPa, which is a bulk modulus of 32.6 GPa. Each 1% of volume changes a by 0.13% and c by 0.74%.", "The r²SCAN+rVV10 gap changes by −20 meV when squeezed and by +15 meV when stretched, so dE/d ln V is 0.88 eV and dE/dP is −26.9 meV per GPa.", "The least direct gap changes by +2 meV when squeezed and by −2 meV when stretched, so its dE/d ln V is −0.10 eV and its dE/dP is 2.9 meV per GPa.", "The integral of the spin density's size, which is 0.67 μB per atom, changes by −2.34% when squeezed and by +2.11% when stretched, so d ln m/d ln V is 1.11.", "A slope of under 1 eV in the volume is within the method's error, so even its sign is unsure.", "The remaining notes are on the crystal's structure and ground state.", "Another structure of this formula, one from the Materials Project in space group P-3m1, lies 56 meV per atom below the crystal.", "A non-collinear magnetic order, of which none was calculated, is likely to be lower.", "In its magnetic order, a distortion strains the crystal by up to 0.4%, which is averaged out in the structure that is given."]}, "run_times": {"this_property": ["r²SCAN+rVV10 relaxation in a fixed cell, 7 runs (12 atoms, 192 k-points, spin-polarised): from 20 s (1 step) to 60 s (4 steps) on 16 vCPUs (AMD EPYC), summing to 3.9 min.", "r²SCAN+rVV10 single point with band energies, 3 runs (12 atoms, 192 k-points, spin-polarised): from 16 s to 21 s (both of those: bands at 52 k-points) on 16 vCPUs (AMD EPYC), summing to 54 s.", "Together these used 76 vCPU-minutes."]}}